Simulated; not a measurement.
{"formula": "NaSnSb", "space_group": "P6_3mc", "property": "optical response and colour of a metal", "method": {"name": "r²SCAN+rVV10", "program": "dft", "known_error": "In our tests on 21 metals, its reflectance near 633 nm missed the measured one by 4 percentage points in the median, but by 19 to 28 in copper, TiN and AuAl₂, and in an earlier test by 38 in VN."}, "notes": ["The spectrum is that of independent particles, without local fields or spin–orbit coupling. The free electrons' damping isn't calculated, but taken as 0.1 eV. The transitions between bands are smeared by 0.1 eV, and their lifetimes, which would smooth peaks and dips, are left out.", "A reflectance is a flat surface's at normal incidence, and the colour is that of its mirror reflection in daylight. They and ε are means over polarisations. The film is free-standing and has that mean ε, and the sunlight is AM1.5G. The sphere is far smaller than the wavelength, and a value for a range is a mean over photon energy."], "caution": "Some of these results are doubtful; see the notes after them.", "values": {"unscreened_plasma_energy_of_free_electrons_eV": null, "polarisation_of_plasmon_and_onset": "none, as they are those of the mean ε", "lowest_plasmon_eV": null, "interband_onset_eV": 1.29, "reflectance_percent": {"450 nm": 51, "550 nm": 47, "633 nm": 45, "650 nm": 45}, "permittivity_at_633_nm": {"ε1": 23, "ε2": 10}, "interband_ε2": {"0.5 eV": 0.02, "0.75 eV": 0.29, "1 eV": 0.39, "1.25 eV": 0.74, "1.5 eV": 2.5, "2 eV": 11, "3 eV": 21, "5 eV": 9.1}, "colour_CIELAB": {"L*": 74, "a*": 0, "b*": -4, "C*": 4}, "sunlight_absorbed_by_an_opaque_piece_percent": 58, "daylight_through_a_10_nm_film_percent": 22, "width_of_hyperbolic_range_eV": 0.0, "absorption_of_a_small_sphere_in_water_um2_per_um3": {"400 to 700 nm": 7.3, "700 to 1350 nm": 0.68}, "mean_interband_ε2_from_800_to_2500_nm": 0.75}, "structure": {"cell": {"a": 4.296, "c": 11.704}, "sites": [["Na", "2b", "1/3", "2/3", 0], ["Sn", "2a", 0, 0, 0.1919], ["Sb", "2b", "1/3", "2/3", 0.3178]], "relaxed_in": "r²SCAN+rVV10", "starting_structure": "a calculated one from the Materials Project"}, "ground_state": {"method": "r²SCAN+rVV10", "program": "dft", "energy_above_hull_meV_per_atom": 0, "magnetic_order": "none"}, "notes_on_the_results": {"notes": ["In this method it is a semimetal, whose few free carriers depend on how the Fermi level is smeared. Their plasma energy comes out about 0.4 eV (0.4 across c and 0.5 along c), which is too rough to count as a value, and the plasmon gets none either.", "Up to 8 eV, the mean ε₂ of the transitions between bands has a local peak of 25 at 2.7 eV. It first reaches 1 at 1.29 eV.", "At 633 nm, depending on the polarisation, it reflects 48% across c and 39% along c, a contrast of 9 points.", "The absorption of a small sphere of it in water has no strong, clear peak between 0.5 and 5 eV, but rises to 52 μm² per μm³ by 5 eV. The sphere's plasmon needs ε₁ near −3.5 and a small ε₂.", "From 2.92 eV to 4.81 eV, ε₁ is negative for one polarisation and positive for another. But to count as hyperbolic it has to be larger in size than ε₂ in both, and no such range is 0.05 eV wide. Within that stretch it comes nearest at 3.48 eV, where ε is −6.9 + 15i across c and 8.0 + 6.9i along c.", "The remaining notes are on the crystal's structure and ground state.", "The ground state's bands, in r²SCAN+rVV10, touch or overlap only slightly, and that functional can close a real gap."]}, "run_times": {"this_property": ["r²SCAN+rVV10 single point with independent-particle optics (6 atoms, 192 k-points, 89 bands, k·p interpolation between the k-points): 58 s on 4 vCPUs (Intel Xeon)."]}}